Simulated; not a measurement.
{"step": "MoH2Cp2* → MoHCp2* + H*", "covered_by": "I*, 8 in the cell, or 4.8 a nm²", "abbreviations": {"Cp": "cyclopentadienyl, C5H5"}, "face": "tetragonal MoSi₂(112)", "about": "Part of a network of reactions for the thermal atomic layer deposition of MoSi2 on itself. The slab was cut from the crystal at rev-vdW-DF2's lattice (a = 3.215, c = 7.867 Å), and is 8.3 Å thick, with its lowest 57% of atoms held and Si outermost. In rev-vdW-DF2 it had the lowest surface energy of 19 endings of 9 low-index faces that aren't polar, each in its smallest cell, at chemical potentials midway between those of the film's equilibria with its two neighbouring solids. In rev-vdW-DF2's tests of this slab with Cl, CO and an adatom, a finer k-mesh than the energies' moved an energy of adsorption by up to 0.02 eV (1.8%), a wider cell (where the site was the same) by 0.03 eV (2.3%), and more held layers by 0.09 eV (7.4%), where the percentages are of those energies' mean size. Its outer atoms shift off their symmetric places, in patterns that lie within 0.02 eV a cell of one another. The film is taken to be this form of the crystal, though it may grow in another, or be amorphous.", "method": "Plane-wave PAW DFT in our DFT code. rev-vdW-DF2 made the structures and vibrations, from starts that learned potentials proposed, and r²SCAN+rVV10, optB88-vdW and RPBE are single points on those structures. optB88-vdW is close kin to rev-vdW-DF2, so their agreement shows little. RPBE has no dispersion, so it binds large fragments too weakly, to the slab and to each other. A star marks what is adsorbed. Energies are electronic, with no zero-point energy unless they say so. PET-MAD ran with D3 dispersion. The slab is Mo32Si80, with its lowest 64 atoms held, in a cell of 1.65 nm² by 27.5 Å, with a dipole correction. Its k-mesh is 2×2 shifted for structures and 2×2 shifted for energies, which are extrapolated from a Gaussian smearing of 0.2 eV. Each energy had a search for lower electronic states. rev-vdW-DF2's also tested for a magnet, and the other methods have spin only where it found one. In a bond or a structure the slab's atoms are marked (s) and the layer's (l), and z is from the slab's highest atom under the layer alone. Atoms count as bonded within 1.22 times the sum of their covalent radii plus 0.1 Å, and hollows of different stacking aren't told apart. Wavenumbers are with the slab held still, so by the reduced mass the stretch of a bond to one of its atoms is too low, by up to about half where that atom is much the lighter. The layer is held still too, so the stretch of a heavy atom's bond to one of its light atoms can be several times too low. The layer's copies are spectators, and whatever the equation names is added to them. Every structure has that same count, which stay whole on the slab but are arranged anew, and its energy is taken against the layer alone, as its own search arranged it, which needn't be the lowest way. What is added can squeeze the spectators into the rest of a small cell, which can cost more than on a wide face at this coverage. Only a metal atom that is added, bare or in a complex, may bond to spectators, and not if one of its ligands is their like. Any other bond to one counts as another species, and so as another step. Whether such a layer would form, or last at a process's temperature, isn't tested here. Each reactant and product is at its lowest found, in a cell of its own with the whole layer. But MoH2Cp2* was sought by landing the free molecule, so a lower form may lie behind a barrier. A path may pass through such a form, and the values still count from the given one.", "the_layer_alone_in_rev-vdW-DF2": {"copies_by_their_bonds": {"I to 1 Si": 8}}, "search": "The learned potential PET-MAD began 18 scans and 40 guesses with the bonds half made, tried tops in 64 further arrangements of the spectators, and refined the lowest. A further search put DFT's top on the clean face among the spectators. DFT tried only the lowest few paths, and a lower one may exist. Moves between sites, of the spectators too, are taken to be faster than the step.", "known_errors": ["Against 15 barriers of small molecules on Ru, Rh, Ir and NiAl, derived from measurements (three are those of functionals that match molecular beams, one of them RPBE), the mean absolute error was 0.41 eV (46% of the mean size) in rev-vdW-DF2, 0.50 (55%) in r²SCAN+rVV10, 0.35 (39%) in optB88-vdW and 0.16 (18%) in RPBE. On average rev-vdW-DF2 put the 7 from the gas 0.56 eV (77%) too low, the 5 splittings on the surface 0.29 eV (31%) too low and the 3 recombinations 0.28 eV (22%) too high. In rev-vdW-DF2, 29 differences between them of over 0.2 eV (0.87 on average) were 58% off, and 86% had the right sign. So rev-vdW-DF2 missed our pass mark (0.2 eV and 25%, with differences under 50% off and 85% right in sign). RPBE met it. Trends between faces are barely tested. No measured case had a halogen, a precursor or a large ligand, or was on Mo or a silicide.", "In all 26 whole reactions that were checked against tabulated enthalpies (of metal halides, carbonyls and RuO₄), all four methods put the way from the gaseous precursor to the film too far uphill, by a mean 1.6 to 1.9 eV a molecule (47% to 57% of the mean size). Their spread doesn't show this error, and how it's shared among the steps is unknown.", "That check is of clean faces. Among spectators only two values were checked, water's binding among O on Ru and CO's barrier to burning among O on Rh (with 0.44 of a layer, against the measured 0.5), and the mean absolute error was 0.18 eV (20% of the mean size) in rev-vdW-DF2, 0.33 (37%) in r²SCAN+rVV10, 0.18 (21%) in optB88-vdW and 0.27 (30%) in RPBE. These are too few for a pass.", "A lower arrangement may exist. A fragment that is no step's reactant has seldom had such a start.", "Of 161 random states and tops on covered faces, a search twice as long from another seed found one lower by over 0.1 eV for 29 (18%), by 1.12 eV at most, and only a higher one for 25. It found one for 1 of the 2 that had none.", "In 14 random cases with no spin in the narrower cells, VASP's r²SCAN+rVV10 gave the saddles' heights over their two ends within 0.008 eV of this program's on average (1.0% of their mean size), and 0.04 eV at worst."], "outcome": "The top is a saddle that was converged on DFT's forces, with a negative curvature along its mode. DFT relaxations from its two sides gave the structures before and after it. Those could stop at 0.05 eV/Å, so either may be a shelf and no true minimum.", "top_above_the_reactants_eV": {"covered": {"rev-vdW-DF2": 0.58, "r²SCAN+rVV10": 0.68, "optB88-vdW": 0.59, "RPBE": 0.79, "range": "0.21 eV, 32% of their mean size (0.10 eV without RPBE)"}, "clean": {"rev-vdW-DF2": 0.37, "r²SCAN+rVV10": 0.4, "optB88-vdW": 0.42, "RPBE": 0.55}}, "top_above_the_free_molecule_eV": {"covered": {"rev-vdW-DF2": -0.28, "r²SCAN+rVV10": -0.42, "optB88-vdW": -0.28, "RPBE": 2.64, "range": "3.06 eV, 338% of their mean size (0.14 eV without RPBE)", "signs": "differ, but only by RPBE's"}, "clean": {"rev-vdW-DF2": -0.97, "r²SCAN+rVV10": -1.05, "optB88-vdW": -0.99, "RPBE": 0.45}}, "rise_of_the_top_from_the_clean_face_eV": {"rev-vdW-DF2": 0.69, "r²SCAN+rVV10": 0.64, "optB88-vdW": 0.71, "RPBE": 2.19, "range": "1.55 eV, 147% of their mean size (0.07 eV without RPBE)", "signs": "agree"}, "rates": {"about": "By transition-state theory, at kT/h over the highest in free energy of the top and the two sides, with no tunnelling, diffusion or count of equivalent paths. Where two fragments meet, a constant is per site, and is to be multiplied by both coverages. The adsorbate's atoms vibrate harmonically on a rigid slab, with imaginary modes and those under 50 cm⁻¹ raised to that, which understates the entropy of what is loosely bound. They leave out the layer's own vibrations and the entropy of its arrangements. The products apart have no energy here, so no rise to them is counted.", "°C": [200, 300, 400], "forward": {"rev-vdW-DF2_zero_point_change_to_the_top_eV": -0.1, "rev-vdW-DF2_prefactor_over_the_top_at_300_°C_per_s": "2.8e+12", "log10_rate_constant_per_s": {"rev-vdW-DF2": [7.4, 8.3, 9.0], "r²SCAN+rVV10": [6.3, 7.4, 8.2], "optB88-vdW": [7.2, 8.1, 8.8], "RPBE": [5.0, 6.4, 7.3], "range": [2.4, 1.9, 1.7], "range_without_RPBE": [1.1, 0.9, 0.8]}}, "from_the_gas": {"about": "Of an ideal gas that is trapped at every collision, and then either leaves or takes this step, on 15 sites a nm². It assumes a free way to where the path begins, which may be a ready hole in the layer, so the real chance may be orders of magnitude lower.", "collisions_per_site_and_s_at_10_Pa": [5300.0, 4900.0, 4500.0], "log10_chance_per_collision_if_the_way_in_is_free": {"rev-vdW-DF2": [-2.1, -2.5, -2.8], "r²SCAN+rVV10": [-0.7, -1.3, -1.8], "optB88-vdW": [-2.0, -2.5, -2.8], "RPBE": [-33.2, -28.2, -24.6], "range": [32.5, 26.9, 22.8], "range_without_RPBE": [1.4, 1.2, 1.0]}}}, "in_rev-vdW-DF2": {"apart": {"MoH2Cp2*": "Mo to 1 Si"}, "along_the_path": {"before": {"eV_against_the_top_on_the_structures_mesh": -0.52, "parting_Mo1–H22_Å": 1.68, "bonded": "Mo to 1 Si"}, "top": {"eV_against_the_top_on_the_structures_mesh": 0.0, "parting_Mo1–H22_Å": 2.23, "bonded": "Mo to 1 Si; H to 1 Mo and 1 Si"}, "after": {"eV_against_the_top_on_the_structures_mesh": -0.34, "parting_Mo1–H22_Å": 3.1, "bonded": "Mo to 1 Si; H to 1 Mo and 1 Si"}}, "at_the_top": {"bonds_to_the_slab_Å": {"Mo1–Si(s)": [2.64], "H22–Si(s)": [1.88], "H22–Mo(s)": [2.06]}, "own_bonds_Å": {"Mo1–C2": 2.3, "Mo1–C4": 2.3, "C2–C4": 1.44, "Mo1–C6": 2.31, "C4–C6": 1.42, "Mo1–C8": 2.28, "C6–C8": 1.43, "Mo1–C10": 2.31, "C2–C10": 1.42, "C8–C10": 1.43, "Mo1–C12": 2.3, "Mo1–C14": 2.31, "C12–C14": 1.43, "Mo1–C16": 2.3, "C14–C16": 1.42, "Mo1–C18": 2.31, "C16–C18": 1.43, "Mo1–C20": 2.32, "C12–C20": 1.42, "C18–C20": 1.42, "Mo1–H23": 1.69}, "bader_charge_e": 0.27, "bader_charges_e": {"Mo1": 1.18, "C2": -0.12, "C4": -0.12, "C6": -0.09, "C8": -0.16, "C10": -0.13, "C12": -0.14, "C14": -0.1, "C16": -0.12, "C18": -0.12, "C20": -0.13}, "work_function_eV": {"the_layer_alone": 5.38, "with_it": 4.25}, "wavenumbers_cm-1": "726i 50 63 72 92 101 111 123 152 192 324 336 343 368 400 429 554 568 586 588 594 654 740 770 794 803 814 820 821 824 830 834 863 872 895 905 913 939 988 993 1007 1011 1043 1050 1053 1057 1112 1118 1238 1241 1345 1354 1359 1364 1400 1407 1412 1414 1882 3100 3107 3122 3132 3135 3137 3143 3146 3152 3156", "to_the_nearest_spectators_Å": ["H21–I(l) 2.79", "H11–I(l) 3.05", "C12–I(l) 3.18"], "structure_Å": "Mo1 0.00 0.00 2.65; C2 -1.67 0.37 4.19; H3 -1.85 -0.30 5.03; C4 -0.81 1.51 4.18; H5 -0.20 1.87 5.01; C6 -0.89 2.12 2.90; H7 -0.35 3.01 2.58; C8 -1.78 1.32 2.11; H9 -2.07 1.52 1.08; C10 -2.28 0.25 2.90; H11 -3.00 -0.50 2.59; C12 1.42 -1.74 2.15; H13 1.48 -2.14 1.14; C14 2.21 -0.69 2.70; H15 3.01 -0.14 2.21; C16 1.77 -0.48 4.04; H17 2.18 0.26 4.73; C18 0.74 -1.43 4.31; H19 0.21 -1.54 5.25; C20 0.52 -2.21 3.14; H21 -0.19 -3.02 3.01; H22 -0.85 -0.83 0.76; H23 1.03 1.22 2.10; Si(s) 0.40 0.39 0.07; Mo(s) -1.39 -1.11 -1.20; I(l) -2.84 -3.67 2.46; I(l) -5.93 -1.31 2.70; I(l) 3.86 -3.77 2.41"}}, "notes": ["In RPBE the reactant lies above the free molecule at this structure, so barriers and rates from that state mean little there."], "doubts": ["The barrier to getting through the layer from the gas has no estimate here, and may be what limits this step.", "Some of these results are doubtful; see the notes after them."], "notes_on_the_results": {"doubts": ["MoH2Cp2*, with the layer, moves an atom of the slab by about 0.86 Å, so it doesn't simply lie on the face as that was cut.", "In rev-vdW-DF2 1 of 4 starts of MoH2Cp2* on the clean face didn't stay as they were. The lowest of those became MoHCp2* + H*, 0.60 eV below the given state, which may be short-lived.", "The top, with the layer, moves an atom of the slab by about 0.96 Å, so it doesn't simply lie on the face as that was cut."]}, "run_times": ["a search for a fragment's layers with the learned potential PET-MAD (132 atoms): 2,333 s on 16 vCPUs (AMD EPYC).", "anneals by molecular dynamics, and relaxations with a learned potential, and not DFT (120 atoms): 35 s on one shared H100.", "relaxations with a learned potential, and not DFT (120 atoms): 1 s on one shared H100.", "rev-vdW-DF2 relaxation of a slab in our DFT code, 5 runs (120 atoms): 101 to 237 s each on 16 vCPUs (AMD EPYC, Intel Xeon).", "rev-vdW-DF2 single point on a slab in our DFT code, with a search for lower electronic states, 4 runs (120 to 143 atoms): 84 to 463 s each on 16 vCPUs (Intel Xeon).", "a search for a fragment's poses with the learned potential PET-MAD (135 atoms): 1,533 s on 16 vCPUs (AMD EPYC).", "a search for a step's saddles with the learned potential PET-MAD, 3 runs (135 to 143 atoms): 754 to 3,269 s each on 16 vCPUs (AMD EPYC, Intel Xeon).", "a search for a fragment's poses among spectators with the learned potential PET-MAD (143 atoms): 1,836 s on 16 vCPUs (Intel Xeon).", "rev-vdW-DF2 search for a saddle and its ends in our DFT code, with the learned potential PET-MAD choosing the steps, 2 runs (143 atoms): 624 to 7,376 s each on 16 vCPUs (AMD EPYC, Intel Xeon).", "r²SCAN+rVV10 single point on a slab in our DFT code, with a search for lower electronic states, 2 runs (120 to 143 atoms): 204 to 230 s each on 16 vCPUs (Intel Xeon).", "optB88-vdW single point on a slab in our DFT code, with a search for lower electronic states, 2 runs (120 to 143 atoms): 49 to 70 s each on 16 vCPUs (AMD EPYC, Intel Xeon).", "RPBE single point on a slab in our DFT code, with a search for lower electronic states, 2 runs (120 to 143 atoms): 35 to 53 s each on 16 vCPUs (AMD EPYC, Intel Xeon).", "rev-vdW-DF2 force constants of an adsorbate by finite differences in our DFT code, 4 runs (143 atoms): 1,653 to 4,620 s each on 16 vCPUs (AMD EPYC, Intel Xeon)."]}